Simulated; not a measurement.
{"fragment": "NH", "formula": "HN", "face": "Mo(321)", "about": "Part of a network of reactions for the thermal atomic layer deposition of Mo on itself. The slab was cut from the crystal at rev-vdW-DF2's lattice (a = 3.149 Å), and is 8.2 Å thick, with its lowest 45% of atoms held. It has narrow (110) terraces, between close-packed steps. In rev-vdW-DF2's tests of this slab with Cl, CO and an adatom, a finer k-mesh than the energies' moved an energy of adsorption by up to 0.02 eV (0.9%), a wider cell (where the site was the same) by 0.010 eV (0.5%), and more held layers by 0.007 eV (0.4%), where the percentages are of those energies' mean size.", "method": "Plane-wave PAW DFT. rev-vdW-DF2 made the structures and vibrations, from starts that learned potentials proposed, and r²SCAN+rVV10, optB88-vdW and RPBE are single points on those structures. optB88-vdW is close kin to rev-vdW-DF2, so their agreement shows little, and RPBE has no dispersion, so it binds large fragments too weakly. A star marks what is adsorbed. Each fragment is alone in its cell on a clean face, where a film that grows is crowded and rough. Energies are electronic, with no zero-point energy unless they say so. The slab is Mo66, with its lowest 30 atoms held, in a cell of 1.11 nm² by 25 Å, with a dipole correction. Its k-mesh is 2×2 shifted for structures and 3×3 for energies, which are extrapolated from a Gaussian smearing of 0.2 eV. Each energy had a search for lower electronic states. rev-vdW-DF2's also tested for a magnet, and the other methods have spin only where it found one. Free molecules and solids were relaxed in rev-vdW-DF2 too, in cells and meshes of their own, and each method has one cutoff for them and the slab. Atoms count as bonded within 1.22 times the sum of their covalent radii plus 0.1 Å, and hollows of different stacking aren't told apart. Wavenumbers are with the slab held still, so by the reduced mass the stretch of a bond to one of its atoms is too low, by up to about half where that atom is much the lighter.", "search": "The learned potential PET-MAD relaxed 32 starts, which were made by docking it at random sites. It then tried 16 changes to the lowest. Another learned potential relaxed 48 more starts. DFT relaxed 4 of the proposed structures.", "known_errors": ["Against 9 binding energies of H, O and small molecules on Ru, Rh and Ir, derived from measurements, the mean absolute error was 0.33 eV (29% of the mean size) in rev-vdW-DF2, 0.49 (43%) in r²SCAN+rVV10, 0.33 (29%) in optB88-vdW and 0.29 (25%) in RPBE. In rev-vdW-DF2, all of them were too strong. RPBE's error is mostly that of NH₃ and two alkanes, which it binds too weakly or not at all. In rev-vdW-DF2, 7 differences between them of over 0.2 eV (0.61 on average) were 25% off, and 100% had the right sign. So rev-vdW-DF2 missed our pass mark (0.2 eV and 25%, with differences under 50% off and 85% right in sign). Trends between faces are barely tested. No measured case had a halogen, a precursor or a large ligand, or was on Mo or a compound.", "A random 75 early fragments were searched again, about three times as hard and from another seed. In rev-vdW-DF2 that found a state over 0.1 eV lower (3% of a mean formation energy) in 6 of them, by at most 0.8 eV. The larger ones among them had had about 50 to 65 starts on PET-MAD, where later ones have 112."], "formation_energy_eV": {"reaction": "NH3(g) → NH* + H2(g)", "rev-vdW-DF2": -1.36, "r²SCAN+rVV10": -1.45, "optB88-vdW": -1.37, "RPBE": -0.9, "range": "0.55 eV, 43% of their mean size (0.09 eV without RPBE)", "signs": "agree"}, "in_rev-vdW-DF2": {"bonded": "N to 3 Mo", "bonds_to_the_slab_Å": {"N1–Mo(s)": [2.06, 2.08, 2.18]}, "own_bonds_Å": {"N1–H2": 1.03}, "bader_charge_e": -0.95, "bader_charges_e": {"N1": -1.32, "H2": 0.37}, "work_function_eV": {"clean": 4.45, "with_it": 4.28}, "d_band_centre_of_the_bonded_atoms_when_clean_eV": -0.17, "largest_move_of_a_slab_atom_Å": 0.16, "wavenumbers_cm-1": "267 379 525 635 664 3354", "poses_and_their_eV_above_it_on_the_structures_mesh": [["N to 3 Mo", 0.0], ["N to 3 Mo", 0.13], ["N to 2 Mo", 0.18], ["N to 4 Mo", 0.43]], "structure_Å": "N1 0.00 0.00 1.03; H2 -0.26 -0.32 1.97; Mo(s) -1.18 -0.71 -0.66; Mo(s) 1.79 -0.31 0.03; Mo(s) -0.26 1.78 0.04"}, "run_times": ["a search for a fragment's poses with the learned potential PET-MAD (68 atoms): 96 s on 16 vCPUs (AMD EPYC).", "relaxations with a learned potential, and not DFT (68 atoms): 4 s on one shared H100.", "rev-vdW-DF2 relaxation of a slab, 5 runs (66 to 68 atoms): 29 to 134 s each on 16 vCPUs (AMD EPYC).", "rev-vdW-DF2 single point on a slab, with a search for lower electronic states, 3 runs (66 to 68 atoms): 16 to 396 s each on 16 vCPUs (AMD EPYC).", "r²SCAN+rVV10 single point on a slab, with a search for lower electronic states, 2 runs (66 to 68 atoms): 117 to 173 s each on 16 vCPUs (AMD EPYC).", "optB88-vdW single point on a slab, with a search for lower electronic states, 2 runs (66 to 68 atoms): 36 to 71 s each on 16 vCPUs (AMD EPYC, Intel Xeon).", "RPBE single point on a slab, with a search for lower electronic states, 2 runs (66 to 68 atoms): 34 to 66 s each on 16 vCPUs (AMD EPYC).", "rev-vdW-DF2 force constants of an adsorbate by finite differences in the DFT code (68 atoms): 263 s on 16 vCPUs (AMD EPYC)."]}